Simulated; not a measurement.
{"material": "amorphous As₂₈S₅₁Se₂₁", "nominal_atomic_percent": {"As": 28.0, "S": 51.0, "Se": 21.0}, "how_its_cells_were_made": "A learned potential (a NEP) cooled 6 melts of about 100 atoms (starting temperature 1200 K) at 0.7 K/ps, under 0.3 GPa, and another, PET-MAD, annealed them. VASP, in r²SCAN+rVV10 without spin, then relaxed each glass's atoms and volume at 0 K. The melts were cooled under a load, which was chosen to bring six trial glasses near their measured densities. So fast a quench leaves more disorder than a real glass has, and the composition may really crystallise or unmix.", "cell": "Number 1 of 6. One cell's values scatter about the glass's.", "atoms_in_the_cell": {"As": 28, "S": 51, "Se": 21}, "structure": {"method": "A learned potential's quench, last relaxed in r²SCAN+rVV10 by our DFT code.", "cubic_cell_side_angstrom": 14.006, "positions_angstrom": {"As": [[4.09, 4.74, 4.54], [11.94, 4.41, 1.3], [6.62, 7.18, 3.06], [1.57, 4.74, 1.52], [3.21, 9.79, 2.52], [10.94, 12.85, 11.62], [5.93, 4.18, 9.84], [4.33, 2.73, 0.67], [13.29, 3.89, 12.06], [3.67, 1.84, 11.24], [1.41, 6.74, 5.89], [7.3, 11.37, 8.57], [0.89, 10.7, 7.98], [9.68, 10.99, 2.05], [11.72, 8.99, 7.5], [0.13, 12.42, 4.06], [11.39, 6.33, 4.54], [5.6, 13.64, 12.63], [4.1, 10.71, 12.32], [2.75, 8.39, 9.97], [7.13, 12.79, 3.19], [12.46, 1.09, 4.12], [8.55, 5.06, 7.72], [7.2, 7.86, 9.46], [0.05, 9.04, 3.27], [2.64, 13.9, 7.93], [3.69, 13.73, 2.39], [13.54, 1.68, 8.65]], "S": [[10.5, 1.37, 1.36], [9.27, 10.77, 9.46], [10.09, 9.41, 0.44], [13.48, 5.59, 3.82], [6.29, 5.13, 7.75], [4.43, 9.88, 10.21], [8.85, 3.85, 9.69], [0.69, 11.06, 12.2], [10.71, 0.98, 10.91], [13.05, 10.99, 2.61], [12.23, 13.02, 13.53], [11.49, 1.9, 7.66], [3.11, 6.75, 4.32], [7.44, 10.8, 2.11], [3.64, 7.73, 7.98], [8.68, 4.29, 4.26], [0.08, 13.11, 12.81], [13.35, 10.17, 6.38], [12.43, 13.22, 5.37], [1.88, 9.78, 4.39], [13.91, 3.93, 8.85], [5.36, 2.63, 12.56], [2.85, 4.15, 13.75], [5.73, 5.1, 2.96], [0.4, 4.74, 5.43], [5.49, 11.96, 4.53], [1.53, 13.28, 9.82], [8.47, 9.3, 5.19], [6.21, 11.48, 12.36], [10.77, 0.09, 2.91], [12.37, 4.5, 10.08], [0.16, 0.32, 2.83], [13.87, 3.22, 1.15], [6.65, 9.32, 7.81], [4.87, 0.04, 10.47], [13.4, 9.7, 12.77], [3.1, 7.48, 12.96], [4.56, 1.21, 5.41], [9.16, 7.06, 8.66], [7.42, 0.1, 6.47], [8.3, 2.37, 3.66], [7.36, 2.46, 9.51], [8.53, 2.13, 1.66], [5.85, 13.82, 1.64], [2.96, 0.91, 0.58], [2.28, 12.03, 6.71], [10.65, 4.22, 4.98], [9.08, 12.67, 13.01], [5.34, 13.55, 6.03], [3.59, 6.62, 11.16], [2.5, 6.01, 7.75]], "Se": [[11.76, 9.2, 11.27], [2.59, 11.83, 1.36], [0.15, 6.06, 12.96], [10.34, 9.8, 4.15], [8.29, 6.4, 1.47], [12.55, 6.65, 0.54], [12.07, 6.66, 6.84], [1.48, 8.61, 1.35], [10.36, 0.38, 8.77], [7.89, 0.48, 12.63], [4.8, 8.77, 13.59], [3.81, 3.22, 9.26], [7.95, 7.14, 5.12], [8.45, 12.2, 6.55], [11.15, 3.83, 13.09], [2.72, 3.28, 3.17], [8.39, 9.4, 10.93], [1.15, 1.54, 6.9], [13.64, 12.5, 8.99], [8.26, 8.25, 0.04], [12.94, 8.22, 9.47]]}}, "density": {"method": "The volume that VASP's r²SCAN+rVV10 gave after the learned potential's quench.", "known_error": "It was about 4% under the measured density in 32 chalcogenide glasses and films.", "g_per_cm3": 3.26}, "thermal_conductivity": {"method": "Calculated by the harmonic theory of Allen and Feldman, in r²SCAN+rVV10 without spin, by our plane-wave PAW DFT code. That relaxed the cell's atoms again at its volume, to 0.003 eV/Å, and found its force constants by perturbation theory, at 300 eV and Γ. They were interpolated to 4×4×4 wavevectors, with the long-ranged forces of the Born charges. A mode's diffusivity sums its couplings to the others by the heat flux, and we gave that sum's delta function a Gaussian's standard deviation of 0.52 meV, which is four spacings of the lower half of the modes. The modes have Bose–Einstein statistics, and the structure is frozen at every temperature. Anharmonicity, the long free paths of sound waves, any electrons' heat and a film's interfaces are left out.", "known_error": "It usually reads low, and it failed its check on changes. For about 35 chalcogenide glasses and films at room temperature, it gave a median of about 0.75 of the measured value, and 0.6 to 1.15 for eight in ten. Most bulk selenides read about 0.7, as did Ge₂Sb₂Te₅, the best-measured film, while one laboratory's films and two Te-rich glasses mostly read high. It followed the changes among bulk Ge–Ga–Se glasses, but among like tellurides it did worse than assuming none. Other temperatures are unchecked, and many such glasses soften or crystallise below 600 K.", "at_300_k_w_per_m_k": 0.141, "along_x_y_and_z_at_300_k_w_per_m_k": [0.127, 0.153, 0.143], "by_temperature_w_per_m_k": {"100 K": 0.124, "150 K": 0.133, "200 K": 0.137, "250 K": 0.139, "300 K": 0.141, "400 K": 0.142, "500 K": 0.143, "600 K": 0.143}}, "dielectric_response": {"method": "Perturbation theory in r²SCAN+rVV10 by our DFT code, on one shifted k-point, with the ions' part from the harmonic modes at Γ. One soft mode can dominate that part in a cell.", "known_error": "These weren't checked against measurements, and defect levels in a quenched cell's gap can inflate them. In 99 chalcogenide cells the electronic constant was a median 6% above that of a method in VASP, and the static one 9%.", "electronic_dielectric_constant": 6.26, "static_dielectric_constant": 8.29, "mean_born_charges_e": {"As": 1.81, "S": -0.76, "Se": -0.57}}, "run_times": ["r²SCAN+rVV10 relaxation, perturbation theory with a field and Allen–Feldman sums in our DFT code (100 atoms): 834 s on 16 vCPUs (AMD EPYC)."]}